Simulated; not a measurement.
{"formula": "EuAg2Al3", "space_group": "P6/mmm", "property": "Mössbauer parameters", "of": {"nucleus": "151Eu"}, "method": {"name": "r²SCAN", "program": "dft", "known_error": "In our tests its isomer shifts missed 26 measured ones by 1.3 mm/s on average, of a range of 14."}, "notes": ["The parameters are for atoms at rest. Velocities are for the γ ray of 21.54 keV. The coupling is eQVzz, for the ground level's tabulated quadrupole moment Q of +903 mb (Stone, IAEA, INDC(NDS)-0833, 2021).", "The isomer shift is against EuF₃, from the density at the nucleus by a straight line that is fitted to the measured shifts of 26 sites. It spreads the shifts of Eu(II) about half as widely again as they are measured. For Eu(III) it has held only in oxides and a fluoride. Beside Cl and Br, r²SCAN left that ion partly divalent, and its shift 4 mm/s too low. We haven't compared this nucleus's calculated couplings with measured ones.", "Spin–orbit coupling is left out, which can move the gradients at and beside Eu. In our tests it moved some heavy elements' by next to nothing, and Bi's in Bi₂Se₃ by over half.", "The gradients are those of the magnetic state, whose order, uneven filling of the orbitals or slight distortion can give a site a gradient or an asymmetry that the structure's symmetry forbids.", "In a metal, Eu that is really trivalent or of intermediate valence can come out too nearly divalent, with a shift that is several mm/s too low.", "The remaining notes are on the crystal's structure and ground state.", "r²SCAN puts Eu's filled 4f levels too high, which narrows the gap of a compound of divalent Eu or closes it, and its volume can be 5% too small.", "r²SCAN can choose the wrong magnetic order in a metal."], "structure": {"cell": {"a": 5.565, "c": 4.38}, "sites": [["Eu", "1a", 0, 0, 0], ["Ag", "2c", "1/3", "2/3", 0], ["Al", "3g", 0.5, 0, 0.5]], "relaxed_in": "r²SCAN", "starting_structure": "a calculated one from the Materials Project"}, "values": {"sites": {"Eu": {"isomer_shift_mm_per_s": -9.2, "quadrupole_coupling_mm_per_s": 8.72, "Vzz_1e21_V_per_m2": 6.94, "asymmetry": 0, "Vzz_axis": "along c"}}}, "ground_state": {"method": "r²SCAN", "program": "dft", "energy_above_hull_meV_per_atom": 0, "magnetic_order": "antiferromagnetic"}, "notes_on_the_results": {"notes": ["No hyperfine field is given, since in our tests at Eu and Gd its contact part was 3 to 8 times the whole measured field."]}, "run_times": {"this_property": ["r²SCAN single point with electric field gradients, 2 runs (12 atoms, spin-polarised): 25 s (486 k-points) and 45 s (1,152 k-points) on 16 vCPUs (Intel Xeon)."]}}